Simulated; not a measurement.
{"formula": "Mg12RuIn6", "space_group": "R-3", "property": "optical response and colour of a metal", "method": {"name": "r²SCAN", "program": "dft", "known_error": "In our tests on 21 metals, its reflectance near 633 nm missed the measured one by 4 percentage points in the median, but by 19 to 28 in copper, TiN and AuAl₂, and in an earlier test by 38 in VN."}, "notes": ["The spectrum is that of independent particles, without local fields or spin–orbit coupling. The free electrons' damping isn't calculated, but taken as 0.1 eV. The transitions between bands are smeared by 0.1 eV, and their lifetimes, which would smooth peaks and dips, are left out.", "A reflectance is a flat surface's at normal incidence, and the colour is that of its mirror reflection in daylight. They and ε are means over polarisations. The film is free-standing and has that mean ε, and the sunlight is AM1.5G. The sphere is far smaller than the wavelength, and a value for a range is a mean over photon energy.", "The lowest plasmon is taken as the first energy at which ε₁ rises through zero with an ε₂ under 2, or under 5 if that zero is sharp. The strongest peak of energy loss can lie far higher. Over 8 eV ε₁ often grazes zero, so the plasmon can be many eV wide, and another zero could have counted. Its energy hasn't been tested against measurement."], "values": {"unscreened_plasma_energy_of_free_electrons_eV": 3.64, "polarisation_of_plasmon_and_onset": "none, as they are those of the mean ε", "lowest_plasmon_eV": 11.97, "interband_onset_eV": null, "reflectance_percent": {"450 nm": 76, "550 nm": 74, "633 nm": 74, "650 nm": 73}, "permittivity_at_633_nm": {"ε1": -20, "ε2": 30}, "interband_ε2": {"0.5 eV": 137, "0.75 eV": 95, "1 eV": 71, "1.25 eV": 54, "1.5 eV": 40, "2 eV": 28, "3 eV": 10, "5 eV": 2.2}, "plasmonic_quality_−ε1/ε2_at_633_nm": 0.68, "colour_CIELAB": {"L*": 89, "a*": 0, "b*": -1, "C*": 1}, "sunlight_absorbed_by_an_opaque_piece_percent": 25, "daylight_through_a_10_nm_film_percent": 14, "width_of_hyperbolic_range_eV": 0.0, "absorption_of_a_small_sphere_in_water_um2_per_um3": {"400 to 700 nm": 9.4, "700 to 1350 nm": 2.6}, "mean_interband_ε2_from_800_to_2500_nm": 75}, "structure": {"cell": {"a": 10.532, "c": 12.935}, "sites": [["Mg", "18f", 0.0366, 0.1787, 0.8234], ["Mg", "18f", 0.0618, 0.8533, 0.4092], ["Ru", "3a", 0, 0, 0], ["In", "18f", 0.0301, 0.4321, 0.7094]], "relaxed_in": "r²SCAN", "starting_structure": "a calculated one from the Alexandria database"}, "ground_state": {"method": "r²SCAN", "program": "dft", "energy_above_hull_meV_per_atom": 47, "magnetic_order": "none"}, "notes_on_the_results": {"notes": ["The free electrons' plasma energy is 3.64 eV (3.6 across c and 3.7 along c). With the transitions between bands, the lowest plasmon lies at 11.97 eV, where the mean ε₁ rises through zero and ε₂, with the free electrons' part, is 0.23.", "The mean ε₂ of the transitions between bands is already over 1 at 0.3 eV, the lowest energy that is looked at, so no onset is given. A clear window, in which it stays under 1 just above the plasmon, is looked for only where the plasmon lies under 5 eV.", "The absorption of a small sphere of it in water has no strong, clear peak between 0.5 and 5 eV, but rises to 143 μm² per μm³ by 5 eV. The sphere's plasmon needs ε₁ near −3.5 and a small ε₂."]}, "run_times": {"this_property": ["r²SCAN single point with independent-particle optics (19 atoms, 128 k-points, 232 bands, k·p interpolation between the k-points): 45 s on 16 vCPUs (Intel Xeon)."]}}